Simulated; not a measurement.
{"formula": "BaAl2Se4", "space_group": "I422", "property": "band gap", "method": {"name": "HSE06, without phonons or spin–orbit coupling, but for the values that name the coupling", "program": "dft", "known_error": "In our tests on crystals other than halides to which it gave 4 to 6 eV, HSE06 missed 14 measured band gaps by 0.4 eV on average, nearly always too narrow, and 28 edges of absorption by as much, either way."}, "notes": ["The change that spin–orbit coupling makes to the gap is from HSE06 made self-consistent with it.", "Coordinates of k are in the reciprocal axes of the conventional cell."], "structure": {"cell": {"a": 8.044, "c": 6.165}, "sites": [["Ba", "2a", 0, 0, 0], ["Al", "4c", 0, 0.5, 0], ["Se", "8j", 0.1614, 0.6614, 0.25]], "relaxed_in": "r²SCAN+rVV10", "starting_structure": "a calculated one from the Alexandria database"}, "values": {"band_gap_eV": 4.14, "gap_type": "indirect", "valence_top_at": "Γ", "conduction_bottom_at": "zone-boundary point k = (1, 0, 0)", "least_direct_gap_eV": 4.18, "least_direct_gap_at": "zone-boundary point k = (1, 0, 0)", "band_gap_with_spin_orbit_eV": 4.0, "least_direct_gap_with_spin_orbit_eV": 4.15}, "ground_state": {"method": "r²SCAN+rVV10", "program": "dft", "energy_above_hull_meV_per_atom": 9, "band_gap_eV": 3.64, "magnetic_order": "none"}, "notes_on_the_results": {"notes": ["The remaining notes are on the crystal's structure and ground state.", "The crystal lies 9 meV per atom above another structure of this formula, one from the Materials Project in space group Cccm."]}, "run_times": {"this_property": ["HSE06 single point with band energies (7 atoms, 3×3×3 k-mesh, bands at 7 k-points): 13 s on 16 vCPUs (AMD EPYC).", "r²SCAN+SOC single point with band energies (7 atoms, 32 k-points, with a search for the band edges over many further k-points): 8 s on 16 vCPUs (AMD EPYC).", "HSE06+SOC single point with band energies, 2 runs (7 atoms, 3×3×3 k-mesh): 43 s (bands at 1 k-point) and 65 s (bands at 2 k-points) on 16 vCPUs (AMD EPYC).", "r²SCAN single point, 2 runs (7 atoms): 5 s (45 k-points) and 10 s (192 k-points) on 4 vCPUs (AMD EPYC).", "r²SCAN single point with band energies, 3 runs (7 atoms, 45 k-points): from 7 s (bands at 7 k-points) to 14 s (bands at 36 k-points) on 4 vCPUs (AMD EPYC), summing to 33 s.", "Together these used 38 vCPU-minutes."]}}